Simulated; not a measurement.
{"formula": "C4H8Br4STe", "space_group": "P-1", "property": "relaxed structure and formation energy", "method": {"name": "r²SCAN+rVV10", "program": "dft", "known_error": "On molecular and organic crystals with hydrogen in our tests, none with a Hubbard U, it put 14 formation energies 0.1 eV per atom below their measured enthalpies, and made volumes 5% too small, on average. Its competing phases and elements may have used any of our builds. Put on one zero, their energies agreed within 0.13 meV per atom in nine of ten, but about one magnetic run in fifty ended in another state."}, "notes": ["The values with spin–orbit coupling rest on a further run, with no atom moved. All the others leave it out.", "The hull is built from a list of measured and predicted phases of these elements, in the same method. Most of those were relaxed by a learned potential and then loosely by DFT, which in a few left the potential's cell as it was.", "The formation energy leaves out zero-point energy, which matters with so much hydrogen.", "The cohesive energy is relative to free atoms, and not to free molecules.", "The groups are judged by their atoms' distances, and leave out bonds to metals.", "A label such as C1 counts that element's sites, in the structure's order.", "Our list of phases has no other structure of this formula, so none was compared.", "In a crystal of molecules, the gap in r²SCAN+rVV10 was typically 35 to 45% narrower than by G₀W₀ in our tests.", "With spin–orbit coupling a gap in r²SCAN+rVV10 is usually too narrow, so it needn't be nearer the real one than the gap without."], "values": {"formation_energy_eV_per_atom": -0.235, "energy_above_hull_meV_per_atom": 19, "cohesive_energy_eV_per_atom": 3.63, "band_gap_eV": 2.22, "gap_is_direct": false, "least_direct_gap_eV": 2.23, "density_g_per_cm3": 3.09, "volume_Å3_per_atom": 16.01, "magnetic_order": "none", "formation_energy_with_spin_orbit_eV_per_atom": -0.233, "band_gap_with_spin_orbit_eV": 2.04, "least_direct_gap_with_spin_orbit_eV": 2.06, "covalent_groups_of_non_metals_per_formula_unit": {"C4H8S": 1, "TeBr3": 1}, "dimensions_of_bonding": 0, "is_polar": false, "nearest_neighbours_Å": {"C–H": 1.09, "C–S": 1.83, "Te–Br": 2.56, "H–Br": 2.8}, "neighbours": {"C1 and C3": "2 H at 1.09 Å (108° apart) and 2 C at 1.52 to 1.53 Å (C–C–C 106 to 107°)", "C2 and C4": "2 H at 1.09 Å (109° apart), 1 C at 1.52 to 1.53 Å and 1 S at 1.83 to 1.84 Å (C–C–S 105 to 106°)", "H1, H2, H3, H4, H5, H6, H7 and H8": "1 C at 1.09 Å", "Te": "5 Br at 2.56 to 2.92 Å and 1 S at 2.88 Å", "S": "2 C at 1.83 and 1.84 Å (94° apart) and 1 Te at 2.88 Å", "Br1, Br3 and Br4": "1 Te at 2.56 to 2.62 Å", "Br2": "1 H at 2.80 Å (bonded to another atom) and 2 Te at 2.92 Å (Te–Br–Te 92°)"}, "lowest_mixture_of_other_formulas": [{"formula": "CH4", "space_group": "I-43m", "share_of_atoms": 0.556, "formation_energy_eV_per_atom": -0.258, "structure_is_from": "the Materials Project"}, {"formula": "TeBr4", "space_group": "C2/c", "share_of_atoms": 0.278, "formation_energy_eV_per_atom": -0.4, "structure_is_from": "the Materials Project"}, {"formula": "C", "share_of_atoms": 0.111}, {"formula": "S", "share_of_atoms": 0.056}], "energy_above_that_mixture_meV_per_atom": 19}, "measured": ["Measured at 100 K: a = 8.502 Å, b = 8.623 Å, c = 8.734 Å, α = 71.10°, β = 87.04° and γ = 72.78° (Hector et al., Dalton transactions, 2012; COD 7020213). The relaxed volume is 0.3% smaller. In the measured cell, the relaxed fractional coordinates put every atom but H within 0.09 Å of its measured place, and every H within 0.19 Å. A measured place of H is often rough, above all where it was found with X-rays, which hardly see H and put it too near the atom that it is bonded to.", "Measured: volume 16.05 Å³/atom (100 K, diffraction)."], "structure": {"cell": {"a": 8.493, "b": 8.588, "c": 8.747, "alpha": 71.33, "beta": 86.51, "gamma": 72.56}, "sites": [["C", "2i", 0.0009, 0.1205, 0.1592], ["C", "2i", 0.0129, 0.2485, 0.2419], ["C", "2i", 0.1826, 0.8527, 0.8653], ["C", "2i", 0.2596, 0.8563, 0.7029], ["H", "2i", -0.0107, 0.3786, 0.1571], ["H", "2i", 0.0612, -0.0109, 0.2359], ["H", "2i", 0.0644, 0.1433, 0.0455], ["H", "2i", 0.1299, 0.2138, 0.3076], ["H", "2i", 0.2059, 0.9525, 0.9048], ["H", "2i", 0.2388, 0.7287, 0.9561], ["H", "2i", 0.2379, 0.9872, 0.6205], ["H", "2i", 0.3914, 0.7901, 0.7099], ["Te", "2i", 0.3567, 0.4008, 0.6876], ["S", "2i", 0.1502, 0.7517, 0.6106], ["Br", "2i", 0.085, 0.325, 0.6935], ["Br", "2i", 0.3516, 0.4813, 0.3374], ["Br", "2i", 0.3515, 0.3654, 0.9902], ["Br", "2i", 0.453, 0.9138, 0.2735]], "relaxed_in": "r²SCAN+rVV10", "before_relaxation": {"source": "a measured one from the Crystallography Open Database", "space_group": "P-1", "cell": {"a": 8.502, "b": 8.623, "c": 8.734, "alpha": 71.1, "beta": 87.04, "gamma": 72.78}, "sites": [["C", "2i", 0.0062, 0.1223, 0.1632], ["C", "2i", 0.0173, 0.2498, 0.2454], ["C", "2i", 0.1754, 0.8509, 0.8661], ["C", "2i", 0.2552, 0.8519, 0.7056], ["H", "2i", 0.0009, 0.3653, 0.1649], ["H", "2i", 0.0598, 0.0034, 0.2334], ["H", "2i", 0.0618, 0.1428, 0.0592], ["H", "2i", 0.1262, 0.2129, 0.3029], ["H", "2i", 0.191, 0.9441, 0.9007], ["H", "2i", 0.2248, 0.7399, 0.9515], ["H", "2i", 0.2434, 0.9711, 0.6351], ["H", "2i", 0.374, 0.7879, 0.7242], ["Te", "2i", 0.3567, 0.4004, 0.6876], ["S", "2i", 0.1475, 0.7483, 0.6114], ["Br", "2i", 0.0893, 0.3252, 0.693], ["Br", "2i", 0.3505, 0.4806, 0.336], ["Br", "2i", 0.3528, 0.3656, 0.9873], ["Br", "2i", 0.4598, 0.909, 0.2684]]}}, "notes_on_the_results": {"notes": ["DFT reaches this structure both by itself and after a learned potential has taken the relaxation's first steps. No distortion of lower symmetry was looked for, except any that an order of spins or orbitals brings, so the crystal may be unstable against one.", "Through its 1 S and 5 Br, Te shares an edge with 1 Te. That count leaves out C.", "The strongest bonds, judged by their lengths, form separate C₈H₁₆Te₂S₂Br₈ groups, and the shortest contact between those is H–H at 2.36 Å. Between atoms other than H it is Br–Br at 3.49 Å.", "The formation energy is relative to graphite, H₂ molecules, trigonal Te, orthorhombic S₈ and solid Br₂.", "No moments survive from a start with parallel spins.", "The band gap is indirect, from the zone-boundary point k = (0.5, 0, −0.5) to a point near k = (0.51, 0.42, 0.52). The least direct gap lies at a point near k = (0.52, 0.36, 0.52). Here k is in the reciprocal axes of the conventional cell."]}, "run_times": {"relaxation_and_ground_state": ["The learned potential PET-MAD, first guess at the structure, which DFT may not use (36 atoms): 25 s on 4 vCPUs (AMD EPYC).", "r²SCAN+rVV10 single point, 3 runs (36 atoms): from 6 s (12 k-points) to 10 s (18 k-points, spin-polarised) on 16 vCPUs (AMD EPYC), summing to 26 s.", "r²SCAN+rVV10 relaxation, 4 runs (36 atoms): from 12 s (12 k-points, 10 steps) to 25 s (18 k-points, 11 steps) on 16 vCPUs, summing to 74 s.", "r²SCAN+rVV10 single point with band energies, 3 runs (36 atoms, 18 k-points): from 12 s (bands at 67 k-points) to 26 s (bands at 88 k-points) on 16 vCPUs (AMD EPYC), summing to 50 s.", "r²SCAN+rVV10+SOC single point with band energies, 2 runs (36 atoms, 12 k-points): 21 s (bands at 16 k-points) and 29 s (with a search for the band edges over many further k-points) on 16 vCPUs (AMD EPYC).", "Together these used 55 vCPU-minutes."]}}